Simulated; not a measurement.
{"formula": "PrGeBO5", "space_group": "P3_1", "property": "phonon spectrum", "method": {"name": "harmonic phonons by finite displacements in r²SCAN", "program": "Our DFT code for the forces and phonopy 4.13 for the interpolation, with our own scripts for the force constants and sums", "known_error": "In our tests of r²SCAN on insulators without moments, the highest optical frequency at Γ, without any longitudinal shift, was typically 1.3% from the measured one (91 crystals) and the entropy at 298 K 1.2% (62), with nine in ten within about 6 and 4%, but one soft polar mode was 30% too low."}, "notes": ["The force constants are from frozen waves at 4 distinct wavevectors, on a superlattice that is at least 13 Å across.", "The LO–TO splitting is from Born charges and ε∞ found by perturbation theory in our DFT code with r²SCAN.", "The optical frequencies at Γ are without the shift of the longitudinal modes.", "The sums over the modes are given whether or not the crystal survives to each temperature, and leave out anharmonicity and thermal expansion.", "The sums also lack the part of the 4f electrons that are held in the core.", "An instability between the calculated wavevectors could be missed, as could a weak one to a uniform strain.", "The Debye temperature is that of a Debye spectrum with the same mean frequency, and can lie far from the usual one, which rests on the sound waves.", "The dispersion's lines are in the reciprocal axes of the conventional cell, and run from Γ up to the wave that doubles the primitive cell. A point with * is interpolated, which is least sure for the lowest branches, and can make a real mode imaginary. At ζ = 0 the longitudinal modes have their shift for that direction.", "Our tests of these vibrations against measurement had no crystal with a partly filled 4f shell in the core.", "The remaining notes are on the crystal's structure and ground state.", "Pr is calculated as trivalent, with its 4f electrons held in the core, so their moment and levels are left out. Its PAW file is pslibrary's, regenerated with an added f projector that was set by agreement with VASP.", "Pr's filled 4f level can really lie above the anions' bands, and narrow the gap greatly.", "The gap in r²SCAN is usually too narrow, unless a real 4f level lies inside it."], "values": {"has_imaginary_modes": false, "highest_frequency_cm-1": 1118, "optical_frequencies_at_gamma_cm-1": [92, 92, 94, 96, 113, 113, 116, 126, 126, 157, 168, 168, 176, 188, 188, 191, 208, 208, 222, 236, 236, 257, 257, 268, 295, 295, 304, 318, 329, 342, 342, 373, 392, 392, 401, 431, 431, 458, 458, 503, 503, 506, 551, 618, 618, 630, 696, 696, 724, 724, 737, 782, 782, 799, 805, 826, 826, 848, 859, 859, 865, 916, 916, 950, 984, 984, 1001, 1106, 1106], "highest_longitudinal_frequency_at_gamma_cm-1": 1110, "frequencies_at_zone_boundary_cm-1": {"A": [64, 69, 69, 83, 103, 103, 130, 136, 136, 140, 146, 146, 161, 171, 171, 173, 195, 195, 205, 205, 209, 225, 244, 244, 248, 275, 275, 281, 281, 298, 322, 322, 328, 366, 366, 377, 402, 402, 411, 446, 446, 487, 487, 493, 534, 597, 597, 625, 625, 627, 705, 728, 728, 757, 783, 783, 792, 818, 846, 846, 858, 858, 858, 879, 879, 934, 956, 956, 1035, 1052, 1107, 1107], "M": [70, 73, 80, 86, 93, 105, 107, 121, 122, 132, 139, 141, 146, 156, 163, 169, 184, 190, 194, 204, 210, 214, 233, 239, 247, 260, 284, 288, 299, 310, 316, 343, 350, 354, 371, 382, 405, 413, 434, 439, 452, 464, 498, 503, 508, 550, 616, 622, 631, 693, 702, 728, 731, 745, 778, 793, 806, 809, 826, 832, 841, 858, 865, 871, 924, 931, 950, 990, 1007, 1037, 1103, 1108], "L": [72, 77, 90, 105, 109, 113, 118, 127, 129, 131, 141, 144, 154, 163, 178, 178, 183, 192, 198, 209, 220, 227, 242, 258, 267, 271, 287, 294, 297, 301, 312, 322, 332, 355, 365, 384, 390, 395, 401, 453, 466, 473, 484, 490, 534, 594, 597, 620, 622, 625, 717, 718, 726, 762, 783, 789, 798, 812, 827, 845, 854, 859, 866, 879, 881, 945, 958, 965, 1033, 1065, 1091, 1097]}, "dispersion_cm-1": {"(ζ, 0, 0)": {"ζ = 0": [0, 0, 0, 92, 92, 94, 96, 113, 113, 116, 126, 126, 157, 168, 176, 182, 188, 191, 201, 208, 210, 222, 236, 236, 257, 262, 268, 295, 304, 316, 318, 329, 342, 359, 373, 392, 397, 401, 431, 447, 458, 459, 503, 506, 507, 551, 618, 622, 630, 696, 699, 724, 737, 752, 782, 799, 805, 810, 825, 833, 848, 859, 863, 865, 916, 931, 950, 984, 1001, 1046, 1106, 1110], "ζ = 1/4*": [45, 48, 76, 88, 92, 99, 105, 114, 121, 122, 130, 135, 151, 161, 167, 177, 184, 190, 194, 210, 217, 224, 229, 235, 249, 257, 281, 294, 302, 310, 318, 334, 343, 359, 373, 387, 400, 407, 432, 445, 455, 461, 502, 503, 508, 551, 617, 622, 631, 695, 700, 725, 735, 749, 781, 794, 804, 810, 825, 832, 846, 860, 863, 868, 920, 931, 950, 987, 1004, 1042, 1105, 1109], "ζ = 1/2": [70, 73, 80, 86, 93, 105, 107, 121, 122, 132, 139, 141, 146, 156, 163, 169, 184, 190, 194, 204, 210, 214, 233, 239, 247, 260, 284, 288, 299, 310, 316, 343, 350, 354, 371, 382, 405, 413, 434, 439, 452, 464, 498, 503, 508, 550, 616, 622, 631, 693, 702, 728, 731, 745, 778, 793, 806, 809, 826, 832, 841, 858, 865, 871, 924, 931, 950, 990, 1007, 1037, 1103, 1108]}, "(ζ, ζ, 0)": {"ζ = 0": [0, 0, 0, 92, 92, 94, 96, 113, 113, 116, 126, 126, 157, 168, 176, 182, 188, 191, 201, 208, 210, 222, 236, 236, 257, 262, 268, 295, 304, 316, 318, 329, 342, 359, 373, 392, 397, 401, 431, 447, 458, 459, 503, 506, 507, 551, 618, 622, 630, 696, 699, 724, 737, 752, 782, 799, 805, 810, 825, 833, 848, 859, 863, 865, 916, 931, 950, 984, 1001, 1046, 1106, 1110], "ζ = 1/3*": [73, 75, 78, 88, 90, 93, 112, 113, 119, 127, 138, 139, 161, 162, 164, 177, 187, 188, 196, 204, 214, 216, 222, 225, 247, 257, 281, 291, 302, 312, 319, 346, 349, 355, 373, 383, 407, 412, 422, 445, 453, 463, 499, 503, 505, 551, 615, 622, 632, 693, 696, 729, 735, 742, 783, 785, 813, 815, 822, 830, 834, 862, 865, 870, 924, 932, 950, 1008, 1012, 1019, 1105, 1106], "ζ = 1/2": [70, 73, 80, 86, 93, 105, 107, 121, 122, 132, 139, 141, 146, 156, 163, 169, 184, 190, 194, 204, 210, 214, 233, 239, 247, 260, 284, 288, 299, 310, 316, 343, 350, 354, 371, 382, 405, 413, 434, 439, 452, 464, 498, 503, 508, 550, 616, 622, 631, 693, 702, 728, 731, 745, 778, 793, 806, 809, 826, 832, 841, 858, 865, 871, 924, 931, 950, 990, 1007, 1037, 1103, 1108]}, "(0, 0, ζ)": {"ζ = 0": [0, 0, 0, 92, 92, 95, 98, 113, 113, 120, 126, 126, 157, 168, 168, 188, 188, 188, 208, 208, 219, 225, 236, 236, 257, 257, 268, 295, 295, 305, 318, 332, 342, 342, 392, 392, 392, 430, 431, 431, 458, 458, 503, 503, 514, 554, 618, 618, 633, 696, 696, 724, 724, 748, 782, 782, 803, 817, 825, 825, 856, 859, 859, 868, 916, 916, 984, 984, 990, 1052, 1106, 1106], "ζ = 1/4*": [40, 41, 83, 89, 94, 100, 103, 118, 120, 126, 135, 135, 165, 176, 179, 182, 193, 195, 206, 210, 211, 227, 229, 233, 251, 267, 267, 289, 296, 299, 309, 335, 338, 342, 380, 391, 393, 418, 432, 436, 459, 465, 482, 508, 527, 565, 616, 624, 630, 652, 704, 718, 742, 750, 781, 789, 791, 817, 834, 838, 856, 858, 860, 871, 895, 930, 965, 970, 1009, 1076, 1079, 1118], "ζ = 1/2": [64, 69, 69, 83, 103, 103, 130, 136, 136, 140, 146, 146, 161, 171, 171, 173, 195, 195, 205, 205, 209, 225, 244, 244, 248, 275, 275, 281, 281, 298, 322, 322, 328, 366, 366, 377, 402, 402, 411, 446, 446, 487, 487, 493, 534, 597, 597, 625, 625, 627, 705, 728, 728, 757, 783, 783, 792, 818, 846, 846, 858, 858, 858, 879, 879, 934, 956, 956, 1035, 1052, 1107, 1107]}}, "density_of_states": {"bin_width_cm-1": 100, "percent_of_modes": [6, 19, 14, 11, 9, 4, 6, 9, 11, 5, 4, 2]}, "mean_frequency_cm-1": 471, "mean_frequency_by_element_cm-1": {"Pr": 135, "Ge": 308, "B": 822, "O": 500}, "debye_temperature_of_the_mean_frequency_K": 903, "widest_gap_cm-1": 15, "branch_groups": [{"branches": 45, "range_cm-1": [0, 535], "kinetic_energy_percent": {"O": 60, "Pr": 20, "Ge": 17}}, {"branches": 9, "range_cm-1": [550, 764], "kinetic_energy_percent": {"O": 78, "B": 16}}, {"branches": 18, "range_cm-1": [778, 1118], "kinetic_energy_percent": {"O": 60, "B": 35}}], "zero_point_energy_meV_per_atom": 87.5, "vibrational_free_energy_meV_per_atom": {"50 K": 87, "100 K": 86, "200 K": 78, "298 K": 64, "600 K": -11, "1000 K": -163}, "vibrational_entropy_J_per_K_mol_atoms": {"50 K": 1.1, "100 K": 4.3, "200 K": 10.9, "298 K": 16.7, "600 K": 30.3, "1000 K": 42.0}, "isochoric_heat_capacity_J_per_K_mol_atoms": {"50 K": 2.6, "100 K": 6.8, "200 K": 12.6, "298 K": 16.5, "600 K": 21.8, "1000 K": 23.7}, "isochoric_specific_heat_at_298_K_J_per_g_K": 0.432, "mean_on_site_force_constant_N_per_m": {"Pr": 191, "Ge": 619, "B": 473, "O": 306}, "rms_displacement_along_one_axis_at_298_K_Å": {"Pr": 0.069, "Ge": 0.063, "B": 0.068, "O": 0.088}, "rms_displacement_along_one_axis_at_0_K_Å": {"Pr": 0.032, "Ge": 0.034, "B": 0.05, "O": 0.057}, "rms_displacement_by_axis_at_298_K_Å": {"Pr": {"c": 0.069, "perpendicular to c": 0.068}, "Ge": {"c": 0.056, "perpendicular to c": 0.066}, "B": {"c": 0.065, "perpendicular to c": 0.07}, "O": {"c": 0.078, "perpendicular to c": 0.093}}}, "structure": {"cell": {"a": 6.983, "c": 6.802}, "sites": [["Pr", "3a", 0.0021, 0.4156, 0], ["Ge", "3a", 0.4226, 0.0066, 0.1673], ["B", "3a", 0.0163, 0.8996, 0.9697], ["O", "3a", 0.02, 0.0646, 0.1019], ["O", "3a", 0.138, 0.6126, 0.6762], ["O", "3a", 0.1564, 0.3508, 0.3439], ["O", "3a", 0.3259, 0.1411, 0.3278], ["O", "3a", 0.5474, 0.3892, 0.6535]], "relaxed_in": "r²SCAN", "starting_structure": "a calculated one from the Materials Project"}, "ground_state": {"method": "r²SCAN", "program": "our DFT code", "energy_above_hull_meV_per_atom": 0, "magnetic_order_without_4f_moments": "none"}, "notes_on_the_results": {"notes": ["The zone's boundary is listed only where a wave doubles the cell. The softest mode there has 55% of its kinetic energy on Pr, 22% on O and 21% on Ge, and moves the atoms mostly perpendicular to c."]}, "run_times": {"this_property": ["Our DFT code, r²SCAN single point (24 atoms, 48 k-points): 22 s on 4 vCPUs (AMD EPYC).", "Our DFT code, r²SCAN single point, 216 runs: from 8 s (24 atoms, 48 k-points) to 28 s (48 atoms, 24 k-points) on 16 vCPUs (AMD EPYC), summing to 70 min.", "Our DFT code, r²SCAN DFPT permittivity and Born charges with their ground state (24 atoms, 4×4×4 k-mesh): 3.2 min on 16 vCPUs (AMD EPYC).", "phonopy, phonon spectrum and thermal properties from given force constants (24 atoms): 11 s on 4 vCPUs (AMD EPYC).", "phonopy, phonon density of states from given force constants (24 atoms): 6 s on 4 vCPUs (AMD EPYC).", "phonopy, phonon dispersion from given force constants (24 atoms): 2 s on 4 vCPUs (AMD EPYC).", "Together these used 20 vCPU-hours."]}}